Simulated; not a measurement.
{"formula": "K3Sn2Br7", "space_group": "I4/mmm", "property": "electric field gradients and quadrupole couplings", "method": {"name": "r²SCAN+rVV10", "program": "dft", "known_error": "In our tests on 74 crystals, 83 quadrupole couplings of various elements lay typically 10% from the measured ones, and within 25% four times in five, though small ones can be far off."}, "notes": ["The gradients are for atoms at rest. Vzz is the tensor's principal value of largest size. A coupling is the size of eQVzz/h, for the isotope's tabulated quadrupole moment Q (Stone, IAEA, INDC(NDS)-0833, 2021). A site's number counts its element's sites in the structure's order.", "Spin–orbit coupling is left out, which can move the gradients at and beside Sn. In our tests it moved some heavy elements' by next to nothing, and Bi's in Bi₂Se₃ by over half.", "The remaining notes are on the crystal's structure and ground state.", "With spin–orbit coupling a gap in r²SCAN+rVV10 is usually too narrow, so it needn't be nearer the real one than the gap without."], "caution": "The crystal's structure or ground state is in some doubt; see the notes after the results.", "values": {"sites": {"K1": {"Vzz_1e21_V_per_m2": 0.35, "asymmetry": 0.0, "isotope": "39K", "quadrupole_coupling_size_MHz": 0.51, "highest_NQR_line_MHz": 0.255}, "K2": {"Vzz_1e21_V_per_m2": -1.11, "asymmetry": 0.0, "isotope": "39K", "quadrupole_coupling_size_MHz": 1.62, "highest_NQR_line_MHz": 0.811}, "Sn": {"Vzz_1e21_V_per_m2": -2.02, "asymmetry": 0.0}, "Br1": {"Vzz_1e21_V_per_m2": 17.0, "asymmetry": 0.0, "Vzz_axis": "along c (towards a neighbouring Sn)", "isotope": "79Br", "quadrupole_coupling_size_MHz": 127, "highest_NQR_line_MHz": 63.5}, "Br2": {"Vzz_1e21_V_per_m2": 15.5, "asymmetry": 0.0, "Vzz_axis": "along c (towards a neighbouring Sn)", "isotope": "79Br", "quadrupole_coupling_size_MHz": 115, "highest_NQR_line_MHz": 57.7}, "Br3": {"Vzz_1e21_V_per_m2": 20.3, "asymmetry": 0.24, "Vzz_axis": "at right angles to c (towards a neighbouring Sn)", "isotope": "79Br", "quadrupole_coupling_size_MHz": 151, "highest_NQR_line_MHz": 76.4}}}, "structure": {"cell": {"a": 5.747, "c": 27.73}, "sites": [["K", "2a", 0, 0, 0], ["K", "4e", 0, 0, 0.1771], ["Sn", "4e", 0, 0, 0.3933], ["Br", "2b", 0, 0, 0.5], ["Br", "4e", 0, 0, 0.2915], ["Br", "8g", 0, 0.5, 0.1021]], "relaxed_in": "r²SCAN+rVV10", "starting_structure": "a calculated one from the Alexandria database"}, "ground_state": {"method": "r²SCAN+rVV10", "program": "dft", "energy_above_hull_meV_per_atom": 92, "magnetic_order": "none"}, "notes_on_the_results": {"notes": ["By Löwdin's projections, Br1's p orbital along the axis of Vzz holds 1.67 electrons, and the two across it 1.93 each on average; Br2's p orbital along the axis of Vzz holds 1.73 electrons, and the two across it 1.94 each on average; Br3's p orbital along the axis of Vzz holds 1.64 electrons, and the two across it 1.93 each on average. These counts move charge from anions to cations, so they compare only between sites with like neighbours, and to about 0.03 electron. In our tests such counts followed large changes of a gradient, but not always those of about 10%.", "The remaining notes are on the crystal's structure and ground state.", "At its size, the gap in r²SCAN+rVV10 is typically 20 to 40% too narrow, by our tests, and can be under half the real one."]}, "run_times": {"this_property": ["r²SCAN+rVV10 single point with electric field gradients (12 atoms, 100 k-points): 26 s on 4 vCPUs (Intel Xeon).", "r²SCAN+rVV10 single point (12 atoms, 100 k-points): 42 s on 4 vCPUs (Intel Xeon).", "Together these used 4.5 vCPU-minutes."]}}